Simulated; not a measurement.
{"property": "migration barrier of a dopant or an impurity", "host": "Y3Al5O12", "host_structure": "garnet", "guest": "Sn", "defect": "interstitial Sn", "charge": 4, "unpaired_electrons": 0, "choice_of_charge": "A rough first look in r²SCAN tried the charges +4, +2 and 0. This one was taken as the lowest of those over part of the gap. It needn't be the stable one at a given Fermi level.", "definition": "The highest point of the lowest path that was found on which the guest can travel without end in at least one direction, counted from the defect's lowest form (a form is a relaxed local minimum), at a fixed charge and spin. As for diffusion in equilibrium, the path needn't pass through that form, though a guest that starts there has to get out of it first. The guest may take a host atom's site while that atom stays beside it (within 3.3 Å for the lowest form, unless the path has a lower one, and about 4.7 Å on the way, or 0.3 Å more in the larger cell). It leaves out the energy to form the defect, and any trapping at others.", "method": "Plane-wave PAW DFT in our DFT code, on the host's r²SCAN lattice, with the supercell fixed and all atoms free. Forms were relaxed from many starts and joined by climbing-image elastic bands, in r²SCAN at 420 eV, in 80 sites with one mean-value k-point. The search then went on from its low forms and hops in 320 sites with the Γ point. In all it took 366 relaxations and 295 bands in r²SCAN. r²SCAN's barrier is from single points on the deciding structures, at 520 eV with one mean-value k-point. HSE06's adds to each of those the change from r²SCAN to HSE06 in the 80-site cell, where both relaxed the forms and the bands. HSE06 had no search of its own. The barrier has no spin polarisation. Single points at 420 eV, with the searches' k-points, then tested the lowest form and the highest saddle against r²SCAN's triplet and, if that lay under 2.5 eV above, against a start with opposite spins. Warnings about magnetism can come from those. A charged cell has a uniform background, and no correction, which would nearly cancel in a barrier. There is no zero-point, thermal, spin–orbit or added dispersion term.", "known_errors": "Against measured barriers of interstitials, r²SCAN missed 13 in covalent semiconductors, mostly silicon, by 0.11 eV on average (at worst 0.75 too low); 5 of H, Li and He in TiO₂, SnO₂ and In₂O₃ by 0.42 eV on average (at worst 1.15 too low); and 10 loosely measured ones, most in nitrides, by 0.43 eV on average (at worst 1.15 too low). HSE06 did about as well. None was of a halogen or in HfO₂, ZrO₂ or Al₂O₃, and a measured barrier can include trapping or be along a harder direction. The search can miss a lower form or path. A second one, with other random starts and twice the effort, moved 3 of 97 barriers by over 0.1 eV. VASP, on the same structures, came within 0.02 eV of 18 r²SCAN barriers of closed-shell defects in hosts with a gap, on average, and 0.11 at worst.", "doubts": ["Some of these results are doubtful; see the notes after them."], "migration_barrier_eV": {"r2SCAN": 1.94, "HSE06": 1.94}, "r2SCAN_barrier_is_for_travel": "in all three dimensions", "directions": {"about": "These are r²SCAN's as relaxed, and those by extent count from form A. Directions and planes are in the conventional cell, and stand for their equivalents, which together may span more dimensions than one path does. All but the lowest had a lighter search, and so are upper bounds.", "r2SCAN_barriers_by_extent_of_travel_eV": {"in all three dimensions": 1.94}, "if_it_never_rests_on_a_host_site": {"r2SCAN_barrier_eV": 0.94, "from_a_form_whose_r2SCAN_energy_is_eV": 1.0, "which_is": "Sn between the sites. Nearest to the guest are 6 O at 1.95 to 2.14 Å."}}, "path": {"about": "Structures and energies here are r²SCAN's as relaxed, before the final single points, and energies count from form A. A letter stands for all of a form's copies by symmetry, and a hop may be taken either way. Up to five of the lowest forms are listed, with those on the path. Other atoms than those named may lie well off their sites.", "forms": {"A": {"r2SCAN_energy_eV": 0.0, "is": "Sn on a site of Al, with a displaced Al atom 3.0 Å from it. Nearest to the guest are 6 O at 1.99 to 2.14 Å."}, "B": {"r2SCAN_energy_eV": 0.2, "is": "Sn on a site of Al, with a displaced Al atom 3.0 Å from it. Nearest to the guest are 6 O at 2.00 to 2.15 Å."}, "C": {"r2SCAN_energy_eV": 0.52, "is": "Sn on a site of Al, with a displaced Al atom 3.1 Å from it. Nearest to the guest are 6 O at 1.99 to 2.09 Å."}, "D": {"r2SCAN_energy_eV": 0.72, "is": "Sn on a site of Al, with a displaced Al atom 3.0 Å from it. Nearest to the guest are 5 O at 1.99 to 2.06 Å and 1 O at 2.30 Å."}, "E": {"r2SCAN_energy_eV": 0.94, "is": "Sn on a site of Al, with a displaced Al atom 3.0 Å from it. Nearest to the guest are 6 O at 2.00 to 2.19 Å."}, "F": {"r2SCAN_energy_eV": 1.0, "is": "Sn between the sites. Nearest to the guest are 6 O at 1.95 to 2.14 Å."}, "G": {"r2SCAN_energy_eV": 1.2, "is": "Sn between the sites, with a displaced Al atom 2.8 Å from it. Nearest to the guest are 5 O at 1.90 to 2.17 Å."}, "H": {"r2SCAN_energy_eV": 1.42, "is": "Sn between the sites. Nearest to the guest are 6 O at 1.95 to 2.26 Å."}, "I": {"r2SCAN_energy_eV": 1.53, "is": "Sn between the sites, with a displaced Al atom 2.8 Å from it. Nearest to the guest are 2 O at 1.89 to 1.90 Å and 4 O at 2.12 to 2.26 Å."}, "J": {"r2SCAN_energy_eV": 1.58, "is": "Sn between the sites. Nearest to the guest are 6 O at 1.95 to 2.20 Å."}, "K": {"r2SCAN_energy_eV": 1.61, "is": "Sn between the sites. Nearest to the guest are 6 O at 1.95 to 2.21 Å."}, "L": {"r2SCAN_energy_eV": 1.67, "is": "Sn between the sites, with a displaced Al atom 2.9 Å from it. Nearest to the guest are 5 O at 1.89 to 2.21 Å."}, "M": {"r2SCAN_energy_eV": 1.68, "is": "Sn between the sites, with a displaced Al atom 3.0 Å from it. Nearest to the guest are 5 O at 1.89 to 2.14 Å."}, "N": {"r2SCAN_energy_eV": 1.74, "is": "Sn between the sites. Nearest to the guest are 6 O at 1.92 to 2.17 Å."}}, "hops": [{"hop": 1, "between": ["F", "G"], "largest_moves": "Al by 0.9 Å and Sn by 0.5 Å", "r2SCAN_energies_along_it_eV": [1.0, 1.01, 1.12, 1.29, 1.2]}, {"hop": 2, "between": ["G", "N"], "largest_moves": "Al by 0.9 Å", "r2SCAN_energies_along_it_eV": [1.2, 1.17, 1.17, 1.63, 1.75, 1.74]}, {"hop": 3, "between": ["N", "J"], "largest_moves": "Al by 0.7 Å", "r2SCAN_energies_along_it_eV": [1.74, 1.75, 1.7, 1.61, 1.58]}, {"hop": 4, "between": ["J", "L"], "largest_moves": "Al by 0.9 Å and Sn by 0.5 Å", "r2SCAN_energies_along_it_eV": [1.58, 1.7, 1.87, 1.75, 1.67]}, {"hop": 5, "between": ["L", "I"], "largest_moves": "Sn by 0.9 Å", "r2SCAN_energies_along_it_eV": [1.67, 1.78, 1.75, 1.6, 1.53]}, {"hop": 6, "between": ["M", "I"], "largest_moves": "Sn by 0.9 Å", "r2SCAN_energies_along_it_eV": [1.68, 1.75, 1.82, 1.7, 1.53]}, {"hop": 7, "between": ["K", "M"], "largest_moves": "Al by 0.9 Å and Sn by 0.5 Å", "r2SCAN_energies_along_it_eV": [1.61, 1.71, 1.9, 1.76, 1.68]}, {"hop": 8, "between": ["H", "K"], "largest_moves": "Al by 0.8 Å", "r2SCAN_energies_along_it_eV": [1.42, 1.94, 1.74, 1.64, 1.61], "is_the_highest": true}, {"hop": 9, "between": ["H", "F"], "largest_moves": "Al by 1.7 Å", "r2SCAN_energies_along_it_eV": [1.42, 1.81, 1.3, 1.29, 1.05, 1.0]}], "a_sequence_of_hops_that_repeats": [1, 2, 3, 4, 5, 6, 7, 8, 9, 1, 2, 3, 4, 5, 6, 7, 8, 9], "at_the_highest_saddle": "Nearest to the guest are 6 O at 1.96 to 2.22 Å.", "r2SCAN_top_of_the_lowest_path_found_that_passes_through_A_as_relaxed_eV": 2.72}, "r2SCAN_as_relaxed_by_sites_in_the_supercell_eV": {"80": 2.24, "320": 1.94, "80, for the larger cell's form and saddle": 2.01}, "structures": {"about": "The cells are the host's r²SCAN ones. The atoms are those within 4.5 Å of the guest, in Å from it, as r²SCAN relaxed them. The saddle needn't lie beside the lowest form.", "space_group": "Ia-3d (230)", "conventional_cell_ang": [[12.009, 0.0, 0.0], [0.0, 12.009, 0.0], [0.0, 0.0, 12.009]], "supercell_ang": [[12.009, 12.009, 0.0], [12.009, -12.009, 0.0], [-12.009, 0.0, -12.009]], "lowest_form": ["Sn 0.00 0.00 0.00", "O -0.31 -0.63 1.86", "O -1.83 -0.34 -0.75", "O -0.57 1.91 0.26", "O 0.70 -1.87 -0.41", "O 0.71 0.60 -1.84", "O 2.03 0.48 0.47", "Al 2.49 1.13 -1.30", "Al -1.51 0.04 3.02", "Al -3.02 -1.50 -0.07", "Al 0.06 3.10 1.44", "Al 0.02 -3.06 -1.59", "Y -3.08 1.56 -0.11", "Y 1.51 -0.08 3.11", "Y 0.05 -3.14 1.46", "Y -1.51 0.04 -3.17", "Y 3.11 -1.67 -0.07", "Al 1.57 -0.21 -3.23", "Y -0.04 3.25 -1.61", "O -2.33 -2.59 1.13", "O -2.58 1.23 2.30", "O 1.26 2.43 2.55", "O -1.16 -2.36 -2.69", "O 2.70 -1.27 -2.42", "O 2.33 2.83 -1.34", "Al 3.70 1.13 1.05", "O 4.11 0.49 -0.68", "O -4.19 -0.34 0.53", "O -0.34 0.64 4.19", "O 3.38 -1.27 2.28", "O 1.26 -2.42 3.31", "O -0.57 -4.23 -0.44", "O -1.15 2.38 -3.42", "O -3.34 1.24 -2.48", "O 2.44 -3.43 1.14", "O -2.38 3.42 -1.30", "O 0.64 4.30 0.31", "O 2.69 1.15 -3.28", "O 0.35 -0.63 -4.34"], "highest_saddle": ["Sn 0.00 0.00 0.00", "O 0.03 -0.07 1.96", "O -1.90 0.56 -0.02", "O 0.49 0.71 -1.85", "O -0.35 -2.04 -0.37", "O 1.88 -0.94 -0.29", "O 0.39 2.14 0.44", "Al 1.33 -2.55 0.37", "Al -1.07 2.78 -0.23", "Y 0.79 -1.52 -2.46", "Al 0.73 1.66 2.41", "Al -2.48 -1.55 -0.81", "Y 2.30 1.77 -0.89", "O -1.73 -1.09 -2.46", "O 2.46 1.24 1.65", "Y -2.42 0.08 2.37", "O -2.85 -1.76 1.00", "O 1.39 -2.67 2.07", "O -1.13 1.97 2.92", "O -2.21 2.88 -1.47", "Y 0.69 -1.39 3.73", "Al 3.74 -1.37 -0.76", "Al 0.69 1.55 -3.81", "Y -3.87 1.52 -0.79", "O -1.72 -1.79 3.47", "O 4.04 0.40 -1.33", "Al 3.67 0.08 2.24", "Al -2.29 -2.92 2.24", "O 1.06 1.01 4.09", "O -4.13 -0.83 -1.12", "Al -2.32 0.06 -3.70", "O 3.10 -1.77 -2.55", "O 3.07 -3.15 -0.20", "O -1.73 3.92 0.98", "O 1.30 -0.22 -4.20", "O -3.59 1.94 1.68", "O -2.69 -3.27 -1.35", "O 1.04 -3.82 -2.06", "O 2.47 1.95 -3.18", "O 1.29 3.43 2.61"]}, "notes_on_the_results": {"doubts": ["r²SCAN's barrier changed by -0.30 eV from the smaller supercell to the larger, so it may not be converged in the cell's size.", "In r²SCAN a form with the displaced host atom further from the guest, or the host further rearranged, lies up to 0.2 eV below the lowest compact form. It isn't the zero here, so the barrier may be too low by that much, or the defect may break up before it travels."]}, "warnings_in_any_run_including_those_set_aside": {"cutoff_below_recommended": "The cutoff of 420 eV is below the recommended 500 eV.", "changed_orbitals": "An atom's p, d or f electrons moved to other orbitals or atoms between two SCF runs.", "neb_end_point": "The last end point is at least 0.558 eV higher than another geometry on the same side of the energy maximum, so the barrier from this end point is underestimated.", "lost_moment": "An atom or the cell lost its initial magnetic moment."}, "run_times": ["a first look at one charge, with several r²SCAN relaxations side by side, in our DFT code (81 atoms): 131 s on 16 vCPUs (AMD EPYC).", "a stretch of the search, which is many r²SCAN relaxations and elastic bands, in our DFT code, 6 runs (81 to 321 atoms): 3,481 to 6,323 s each on 16 vCPUs (AMD EPYC).", "r²SCAN single point, in our DFT code, 2 runs (81 atoms): 14 to 18 s each on 16 vCPUs (AMD EPYC).", "r²SCAN single point, at the higher cutoff and on the finer mesh, in our DFT code, 6 runs (321 atoms): 85 to 114 s each on 16 vCPUs (AMD EPYC).", "relaxations in r²SCAN and then in HSE06, in our DFT code, 2 runs (81 atoms): 45 to 72 s each on 16 vCPUs (AMD EPYC).", "elastic bands in r²SCAN and then in HSE06, with their ends' relaxations, in our DFT code, 4 runs (81 atoms): 142 to 210 s each on 16 vCPUs (AMD EPYC).", "HSE06 single point, in our DFT code (81 atoms): 36 s on 16 vCPUs (AMD EPYC).", "r²SCAN single points that test a closed shell against spin-polarised states, in our DFT code, 3 runs (81 to 321 atoms): 41 to 183 s each on 16 vCPUs (AMD EPYC)."]}